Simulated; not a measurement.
{"formula": "Y4ScIn5", "space_group": "P4/mmm", "property": "electric field gradients and quadrupole couplings", "method": {"name": "r²SCAN", "program": "dft", "known_error": "In our tests on 74 crystals, 83 quadrupole couplings of various elements lay typically 10% from the measured ones, and within 25% four times in five, though small ones can be far off."}, "notes": ["The gradients are for atoms at rest. Vzz is the tensor's principal value of largest size. A coupling is the size of eQVzz/h, for the isotope's tabulated quadrupole moment Q (Stone, IAEA, INDC(NDS)-0833, 2021). A site's number counts its element's sites in the structure's order.", "Spin–orbit coupling is left out, which can move the gradients at and beside In. In our tests it moved some heavy elements' by next to nothing, and Bi's in Bi₂Se₃ by over half."], "caution": "Some of these results are doubtful; see the notes after them.", "values": {"sites": {"Y1": {"Vzz_1e21_V_per_m2": -0.26, "asymmetry": 0.0}, "Y2": {"Vzz_1e21_V_per_m2": 0.41, "asymmetry": 0.0}, "Sc": {"Vzz_1e21_V_per_m2": 0.24, "asymmetry": 0.0, "isotope": "45Sc", "quadrupole_coupling_size_MHz": 1.3, "highest_NQR_line_MHz": 0.279}, "In1": {"Vzz_1e21_V_per_m2": -3.24, "asymmetry": 0.0, "Vzz_axis": "along c", "isotope": "115In", "quadrupole_coupling_size_MHz": 60.5, "highest_NQR_line_MHz": 10.1}, "In2": {"Vzz_1e21_V_per_m2": 0.31, "asymmetry": 0.0, "Vzz_axis": "along c (towards a neighbouring In)", "isotope": "115In", "quadrupole_coupling_size_MHz": 5.71, "highest_NQR_line_MHz": 0.951}, "In3": {"Vzz_1e21_V_per_m2": -2.92, "asymmetry": 0.0, "Vzz_axis": "along c", "isotope": "115In", "quadrupole_coupling_size_MHz": 54.5, "highest_NQR_line_MHz": 9.09}}}, "structure": {"cell": {"a": 3.673, "c": 18.993}, "sites": [["Y", "2g", 0, 0, 0.1906], ["Y", "2g", 0, 0, 0.3966], ["Sc", "1a", 0, 0, 0], ["In", "1d", 0.5, 0.5, 0.5], ["In", "2h", 0.5, 0.5, 0.0876], ["In", "2h", 0.5, 0.5, 0.2932]], "relaxed_in": "r²SCAN", "starting_structure": "a calculated one from the Alexandria database"}, "ground_state": {"method": "r²SCAN", "program": "dft", "energy_above_hull_meV_per_atom": 24, "magnetic_order": "none"}, "notes_on_the_results": {"notes": ["At In2, a coarser mesh of k-points changes the gradient by 8%.", "By Löwdin's projections, In1's p orbital along the axis of Vzz holds 0.82 electrons, and the two across it 0.77 each on average; In2's p orbital along the axis of Vzz holds 0.80 electrons, and the two across it 0.81 each on average; In3's p orbital along the axis of Vzz holds 0.82 electrons, and the two across it 0.77 each on average. These counts move charge from anions to cations, so they compare only between sites with like neighbours, and to about 0.03 electron. In our tests an imbalance of under 0.2 electron followed the gradient poorly.", "At Y1, Y2 and Sc, a coarser mesh of k-points may change the gradient by up to a quarter, or by 0.04 × 10²¹ V/m² where it is small.", "The remaining notes are on the crystal's structure and ground state.", "Started from a learned potential's guess instead, DFT relaxes the crystal into another form, with space group P4/mmm and 25.51 Å³ per atom, which is 8 meV per atom lower, and which the energy above the hull doesn't count."]}, "run_times": {"this_property": ["r²SCAN single point with electric field gradients, 2 runs (10 atoms): 14 s (1,452 k-points) and 14 s (864 k-points) on 16 vCPUs (AMD EPYC).", "r²SCAN single point (10 atoms, 392 k-points): 36 s on 4 vCPUs (AMD EPYC).", "Together these used 9.9 vCPU-minutes."]}}